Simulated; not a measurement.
{"formula": "CeZr2GeO8", "space_group": "I-42m", "property": "band gap", "method": {"name": "HSE06, without phonons or spin–orbit coupling, but for the values that name the coupling", "program": "dft", "known_error": "In our three tests on gaps that end in an empty f level, HSE06 without spin–orbit coupling lay 0 to 1.1 eV above the measured optical gap."}, "notes": ["HSE06's band edges were sought on its k-mesh, at points where the ground state's bands lie at or near their edges, and where its own levels pointed to a narrower gap. So a place that symmetry doesn't fix is usually taken from those bands, and is only rough.", "The change that spin–orbit coupling makes to the gap is from HSE06 made self-consistent with it.", "Coordinates of k are in the reciprocal axes of the conventional cell."], "structure": {"cell": {"a": 5.098, "c": 10.876}, "sites": [["Ce", "2a", 0, 0, 0], ["Zr", "4d", 0, 0.5, 0.25], ["Ge", "2b", 0, 0, 0.5], ["O", "8i", 0.204, 0.204, 0.1664], ["O", "8i", 0.2057, 0.2057, 0.4099]], "relaxed_in": "r²SCAN", "starting_structure": "a calculated one, made by putting other elements into a structure from the Materials Project or the Crystallography Open Database and relaxing it with the learned potential PET-OMat"}, "values": {"band_gap_eV": 3.49, "gap_type": "indirect, but nearly direct", "valence_top_at": "near k = (0.53, 0, 0)", "conduction_bottom_at": "near k = (0.37, 0.37, 0)", "least_direct_gap_eV": 3.52, "least_direct_gap_at": "near k = (0.53, 0, 0)", "band_gap_with_spin_orbit_eV": 3.34, "gap_type_with_spin_orbit": "direct", "conduction_bottom_with_spin_orbit_at": "near k = (0.53, 0, 0)", "least_direct_gap_with_spin_orbit_eV": 3.34}, "ground_state": {"method": "r²SCAN", "program": "dft", "energy_above_hull_meV_per_atom": 38, "band_gap_eV": 2.09, "magnetic_order": "none"}, "run_times": {"this_property": ["HSE06 single point with band energies (12 atoms, 75 k-points, bands at 6 k-points): 75 s on 16 vCPUs (Intel Xeon).", "r²SCAN+SOC single point with band energies (12 atoms, 75 k-points, with a search for the band edges over many further k-points): 17 s on 16 vCPUs (Intel Xeon).", "HSE06+SOC single point with band energies (12 atoms, 75 k-points, bands at 3 k-points): 4.3 min on 16 vCPUs (Intel Xeon).", "Together these used 93 vCPU-minutes."]}}